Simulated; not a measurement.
{"stack_from_the_bottom_up": "C54 TiSi2(001) | about 12 Cl atoms per nm² | C54 TiSi2(001)", "subject": "The electrical resistance and the adhesion of a join that holds foreign atoms, such as an etch, a precursor or the air leaves, as at the floor of a via in a chip's wiring.", "series": ["Conductors on both sides of about 12 Cl atoms per nm² (what changes is the conductor)", "Cl between two crystals of C54 TiSi2(001) (what changes is its amount)", "About 12 foreign atoms per nm² between two crystals of C54 TiSi2(001) (what changes is their element)"], "method": {"structure": "Plane-wave PAW r²SCAN in our DFT code, at 0 K, with a smooth cutoff centred on 450 eV and no spin–orbit coupling. The slab has 100 atoms and 59 Å², with vacuum beyond it and a dipole correction. Its crystals share one plane lattice, at which each bulk was relaxed along the normal. Each lead's outer planes keep that bulk's spacing, and the upper ones move as one block. The rest was relaxed with 12 k-points in the plane and 0.2 eV of Gaussian smearing, without spin.", "search": "The learned potentials PET-MAD-XS and PET-MAD proposed forms, in 2,070 relaxations and short anneals. Those varied each crystal's translation and twin, the foreign atoms' places, those of a compound's unlike atoms, and the number of each lead's atoms at its face (by whole formula units), which come from or go to its bulk. The first, independent searches ended 0.00, 0.08, 0.11 and 0.12 J/m² over PET-MAD's lowest, and others went on from their forms, so a lower one may well exist. r²SCAN relaxed 12 forms, and the lowest that kept both leads' crystals whole is given. The faces, their orientation and the repeat were chosen, and the foreign atoms were kept at the join and from forming a gas's molecules, so their loss wasn't tried.", "resistance": "Landauer transmission at zero bias between two semi-infinite perfect crystals, from plane-wave PAW DFT in our DFT code, in r²SCAN, PBEsol and LAK (the meta-GGA of Lebeda, Aschebrock and Kümmel), all on one structure. The junction's potential comes from a slab of 199 atoms, with about 15 Å or more of each crystal, k-points that span 38 Å or more, a Gaussian smearing of 0.1 eV and no search for lower electronic states. Each crystal's potential comes from a bulk run of its own. The plane waves fade out smoothly around 360 eV in r²SCAN, 390 eV in PBEsol and 570 eV in LAK. The conductance per area, G, is averaged over the electrons' energies at 300 K, with the atoms at rest, and is summed over 100 inequivalent k-points in r²SCAN, on a fixed mesh of 14×14. With G₁ and G₂ the perfect crystals' ballistic conductances, the specific resistance is 1/G − (1/G₁ + 1/G₂)/2, a formula that takes the arriving electrons' directions to be randomised. 1 fΩ m² is 10⁻¹⁵ Ω m².", "adhesion": "The work of separation is the least that was found for a cut at the join, with the foreign atoms free to take any place on either face, so a fast crack may need more. The leads' atoms only relax after each such move, though that can rebuild a face. None comes from or goes to the bulk on parting, so the faces keep any vacancies of the join. The potentials relaxed 692 partings, and r²SCAN their best 6. Those came from two independent searches, whose works differed by 0.01 J/m² (6.1%). They tried other places for the foreign atoms only in cuts that ran among them or within about a plane of the nearest, though then from any depth, and only relaxed the other cuts. Each half keeps the stack's plane lattice, and was shaken and relaxed by r²SCAN, with no other search for reconstructions. The energies are single points with 28 k-points and 0.15 eV of smearing, extrapolated to none, each with a search for lower electronic states, which tries other magnetic orders in r²SCAN only. PBEsol and RPBE use r²SCAN's structures, scaled evenly to their own mean volume of the two leads."}, "checks_and_errors": {"resistance": "This method missed its lab check. On sharp joins of 27 pairs of elemental metals, the main method differed from the resistances measured in cold, mostly sputtered multilayers by a factor of 1.8 on average, with 16 too high, and several off by over threefold. A magnet counted by a quarter of the sum of its two spins' resistances. Without the 4 pairs that mix most in those samples the mean factor was 1.6. Where two pairs' measurements differ by over 75%, it ordered them rightly 83% of the time. Through a layer of h-BN it was many orders of magnitude under the one measurement, whose transferred sheet may not have been in clean contact. We found no usable measurement for a conducting liner, a residue or a compound's join. As a second code, SIESTA with TBtrans repeated 88 of our smaller junctions in PBEsol, on the same structures and by the same formula. Of those, 53 had a liner or residue, and 81 were drawn at random. It gave no result on 2 more. It hadn't finished 2 more. Our DFT code's whole resistance differed from SIESTA's by a median 1.9%, and by at most 17%.", "adhesion": "Works of adhesion missed our lab check, on 12 similar pairs, nearly all with Cu. Clean cells at 0 K differed from the measurements, most of which were made hot, by 99% of their size on average (10 too high).", "our_tests_of_these_stacks": "In 12 stacks, longer leads with refined k-points moved the resistance by under 4%, but by 9% through graphene. In eight, denser k-points moved the work by under 1%. The structure is far less sure. Nearly tied forms have differed twofold in resistance. In ten such joins a repeat of 1.6 to 2 times the area, with nearly the same amount, changed the resistance by a median 11% and by up to 33%. It changed the work by a median 11% and by up to 43%, except that the weakest join's doubled. Those changes include any misses of the searches. In 12 drawn at random, a search of twice the effort from another seed ended over 0.01 J/m² lower twice and higher twice, by up to 0.09 J/m² (about 4% of a typical work). ", "limits": "A join with foreign atoms is in the lowest form that was found with the conductors' faces free to rearrange, and not as a process would leave it. Leads of one conductor are aligned or twinned, so their clean join has no ordinary grain boundary and little or no resistance, whereas two conductors' has its own. The repeat is too small for wide islands. Semilocal functionals can make an oxide or a halide conduct too well."}, "layers_in_r²SCAN": {"lower TiSi2": {"crystal": "C54", "axes_of_its_indices_A": [4.8, 8.2, 8.5], "surface_cells": 3, "principal_strains_in_the_plane_percent": [0.0, 0.0], "strain_along_the_normal_percent": 0.0}, "Cl": {"atoms": {"Cl": 7}, "atoms_per_nm2": 11.9, "range_of_their_heights_A": 3.09}, "upper TiSi2": {"crystal": "C54", "axes_of_its_indices_A": [4.8, 8.2, 8.5], "surface_cells": 3, "principal_strains_in_the_plane_percent": [0.0, 0.0], "strain_along_the_normal_percent": 0.0, "least_angle_between_its_closest_rows_and_those_of_the_crystal_below_deg": 0}, "the_conductor's_atoms_at_the_join_beyond_two_perfect_faces": 3}, "resistance": {"by_method": {"r²SCAN": {"specific_resistance_fOhm_m2": 85.4, "conductance_per_fOhm_m2": 0.01146, "perfect_crystal's_ballistic_conductance_per_fOhm_m2": 0.539, "percent_of_channels_reflected": 97.9, "change_in_the_resistance_on_every_other_k_point_percent": 3.2}, "PBEsol": {"specific_resistance_fOhm_m2": 65.1, "conductance_per_fOhm_m2": 0.01493, "perfect_crystal's_ballistic_conductance_per_fOhm_m2": 0.538, "percent_of_channels_reflected": 97.2, "change_in_the_resistance_on_every_other_k_point_percent": 4.2}, "LAK": {"specific_resistance_fOhm_m2": 99.2, "conductance_per_fOhm_m2": 0.009892, "perfect_crystal's_ballistic_conductance_per_fOhm_m2": 0.537, "percent_of_channels_reflected": 98.2, "program's_estimate_of_the_k_sum's_error_in_the_conductance_percent": 1.0}}, "range_across_methods_as_percent_of_their_mean": 41.0, "what_it_adds_to_a_via_of_10_by_10_nm_in_r²SCAN_ohm": 854}, "adhesion": {"the weakest cut": {"work_of_separation_J_m2": {"r²SCAN": 0.24, "PBEsol": 0.24, "RPBE": 0.06}, "Cl_atoms_on_each_half": {"lower": 4, "upper": 3}, "outer_layers_of_each_relaxed_half_ending_at_its_face": {"lower": "6 Si + 3 Ti / 4 Cl + 1 Ti", "upper": "7 Si + 2 Ti / 1 Si / 2 Cl + 1 Ti / 1 Cl"}, "work_functions_of_the_parted_faces_in_r²SCAN_eV": {"lower half": 4.95, "upper half": 5.32}}}, "the_last_work_in_two_codes_by_r²SCAN_on_the_relaxation's_k_points_J_m2": {"VASP": 0.25, "our DFT code": 0.24}, "other_low_forms": [{"r²SCAN_energy_over_the_given_form_J_m2": 0.02, "r²SCAN_specific_resistance_fOhm_m2": 100}, {"r²SCAN_energy_over_the_given_form_J_m2": 0.055, "r²SCAN_specific_resistance_fOhm_m2": 94.1}], "with_copper_for_comparison": {"Cu(111) | about 12 Cl atoms per nm² | Cu(111)": {"specific_resistance_fOhm_m2": {"r²SCAN": 182, "PBEsol": 129, "LAK": 200}, "work_of_separation_J_m2": {"r²SCAN": 0.04, "PBEsol": 0.02}}}, "bonds_and_charges_in_r²SCAN": {"Cl": {"its_atoms": {"Cl": {"atoms": 7, "mean_bader_charge_e": -0.65}}, "their_neighbours": {"Cl-Si": {"shortest_A": 2.83}, "Cl-Cl": {"shortest_A": 3.22}, "Cl-Ti": {"shortest_A": 2.37, "within_2.96_A": {"for_each_atom": 2.0, "mean_A": 2.45}}}, "the_leads'_atoms_that_it_touches_beyond_that_range": {"Ti": {"atoms": 7, "mean_bader_charge_e": 1.44}}}, "the leads' deeper relaxed planes": {"lower TiSi2": {"Si": {"atoms": 12, "mean_bader_charge_e": -0.61}, "Ti": {"atoms": 6, "mean_bader_charge_e": 1.25}}, "upper TiSi2": {"Ti": {"atoms": 6, "mean_bader_charge_e": 1.25}, "Si": {"atoms": 12, "mean_bader_charge_e": -0.58}}}, "net_bader_charge_e_per_nm2": {"Cl": -7.8}}, "notes": ["From the bottom up, the repeat's layers of atoms around the Cl are 6 Si + 3 Ti / 3 Cl + 1 Ti / 1 Cl / 1 Cl / 2 Cl + 1 Ti / 1 Si / 7 Si + 2 Ti, with 2.3, 0.8, 1.6, 0.8, 0.9 and 1.5 Å between their mean heights. One plane there is crossed by no bond of under 2.93 Å between the leads' atoms.", "A small or negative work, as in RPBE, is unsure, since these methods have no long-range dispersion and only r²SCAN relaxed the gap."], "structure": {"about": "The relaxed slab. Its first 18 atoms and its next 18 are perfect crystal, which the lower and the upper lead continue.", "cell_A": [[8.2279, 0.0, 0.0], [-4.1139, 7.1682, 0.0], [0.0, 0.0, 40.0]], "atoms_A": [["Si", 2.777, 4.779, 8.63], ["Si", -1.337, 2.389, 8.63], ["Si", 2.777, 0.0, 8.63], ["Si", 1.337, 2.389, 8.63], ["Si", 5.451, 0.0, 8.63], ["Si", 5.451, 4.779, 8.63], ["Ti", 0.0, 4.779, 8.63], ["Ti", 4.114, 2.389, 8.63], ["Ti", 0.0, 0.0, 8.63], ["Si", 3.394, 3.584, 6.5], ["Si", 7.508, 1.195, 6.5], ["Si", -0.72, 5.973, 6.5], ["Si", 0.72, 3.584, 6.5], ["Si", 4.834, 1.195, 6.5], ["Si", -3.394, 5.973, 6.5], ["Ti", 2.057, 5.973, 6.5], ["Ti", -2.057, 3.584, 6.5], ["Ti", 2.057, 1.195, 6.5], ["Ti", 1.514, 4.825, 29.345], ["Ti", 1.514, 0.046, 29.345], ["Ti", 5.627, 2.436, 29.345], ["Si", 6.964, 0.046, 29.345], ["Si", 2.851, 2.436, 29.345], ["Si", -1.263, 4.825, 29.345], ["Si", 4.29, 0.046, 29.345], ["Si", 0.176, 2.436, 29.345], ["Si", 4.29, 4.825, 29.345], ["Ti", 3.57, 6.02, 31.475], ["Ti", 3.57, 1.241, 31.475], ["Ti", -0.543, 3.631, 31.475], ["Si", 6.347, 1.241, 31.475], ["Si", 2.233, 3.631, 31.475], ["Si", -1.88, 6.02, 31.475], ["Si", 0.794, 6.02, 31.475], ["Si", 0.794, 1.241, 31.475], ["Si", 4.907, 3.631, 31.475], ["Si", -0.782, 5.784, 14.94], ["Si", 3.358, 3.447, 14.918], ["Si", 7.5, 1.176, 15.13], ["Si", -3.345, 6.151, 14.971], ["Si", 0.776, 3.635, 15.004], ["Si", 4.881, 1.269, 14.986], ["Ti", 2.126, 1.182, 15.15], ["Ti", 2.025, 6.011, 15.13], ["Ti", 6.126, 3.559, 15.131], ["Si", 2.724, 2.376, 12.88], ["Si", 6.876, 0.029, 12.967], ["Si", -1.387, 4.745, 12.875], ["Si", 1.369, 0.022, 12.893], ["Si", 1.354, 4.776, 12.919], ["Si", 5.478, 2.408, 12.907], ["Ti", -0.009, 2.387, 12.916], ["Ti", -0.005, 7.161, 12.948], ["Ti", 4.105, 4.795, 12.921], ["Si", 3.388, 1.19, 10.773], ["Si", 3.37, 5.988, 10.788], ["Si", -0.726, 3.589, 10.767], ["Si", 0.723, 1.198, 10.769], ["Si", 0.727, 5.974, 10.784], ["Si", 4.829, 3.585, 10.778], ["Ti", 2.048, 3.588, 10.77], ["Ti", 6.173, 1.196, 10.786], ["Ti", -2.064, 5.978, 10.768], ["Ti", -0.545, 1.22, 20.692], ["Ti", -0.483, 3.566, 22.796], ["Ti", 3.522, 6.05, 22.809], ["Si", 2.311, 3.787, 23.014], ["Si", -1.842, 5.741, 22.783], ["Si", 6.377, 1.303, 22.836], ["Si", 0.646, 1.234, 22.956], ["Si", 4.978, 3.731, 22.836], ["Si", 0.828, 5.766, 23.003], ["Ti", 1.571, 2.42, 25.038], ["Ti", -2.594, 4.849, 25.076], ["Ti", 5.581, 0.074, 24.987], ["Si", 2.896, 4.861, 25.078], ["Si", -1.371, 7.115, 25.104], ["Si", -1.24, 2.43, 25.001], ["Si", 0.157, 4.778, 25.084], ["Si", 0.172, 0.023, 25.012], ["Si", 4.452, 2.562, 25.158], ["Ti", 3.567, 3.64, 27.215], ["Ti", -0.539, 6.008, 27.203], ["Ti", -0.538, 1.241, 27.169], ["Si", 2.225, 6.045, 27.18], ["Si", 2.267, 1.229, 27.195], ["Si", -1.851, 3.611, 27.205], ["Si", 0.804, 3.609, 27.19], ["Si", -3.342, 6.03, 27.215], ["Si", 4.885, 1.234, 27.201], ["Cl", 5.46, 1.3, 19.754], ["Cl", 5.846, 3.617, 17.487], ["Cl", 3.311, 1.013, 17.325], ["Cl", 3.614, 6.012, 20.414], ["Cl", -0.09, 3.536, 20.41], ["Cl", 1.816, 5.961, 17.489], ["Cl", 0.025, 1.194, 18.156], ["Ti", 5.984, 1.203, 17.243], ["Si", 3.641, 1.289, 23.264], ["Si", 2.284, 0.475, 21.403]]}, "run_times": ["r²SCAN relaxation of a bulk crystal, in our DFT code (6 atoms): 24 s on 16 vCPUs (AMD EPYC).", "r²SCAN relaxation of the bulk crystals on their common plane lattice, in our DFT code (6 atoms): 42 s on 16 vCPUs (AMD EPYC).", "search for the stack's forms with the learned potentials PET-MAD-XS and PET-MAD, 7 runs (100 to 103 atoms): 1,014 to 3,442 s each on 16 vCPUs (AMD EPYC).", "r²SCAN relaxation of the stack, in our DFT code, 12 runs (100 to 103 atoms): 164 to 589 s each on 16 vCPUs (AMD EPYC, AMD EPYC 9755, Intel Xeon, Intel Xeon 6975P-C).", "r²SCAN single point of a strained bulk crystal, in our DFT code (6 atoms): 46 s on 16 vCPUs (AMD EPYC).", "r²SCAN single point, in our DFT code, 5 runs (50 to 100 atoms): 389 to 1,871 s each on 16 vCPUs (AMD EPYC, Intel Xeon 6975P-C, Intel Xeon Platinum 8488C).", "search for the weakest cut with the learned potentials PET-MAD-XS and PET-MAD, 2 runs (100 atoms): 208 to 222 s each on 16 vCPUs (Intel Xeon).", "r²SCAN relaxation of one of the parted halves, in our DFT code, 12 runs (48 to 52 atoms): 10 to 18 s each on one H100.", "PBEsol relaxation of a bulk crystal, in our DFT code (6 atoms): 32 s on 16 vCPUs (AMD EPYC).", "PBEsol single point, in our DFT code, 3 runs (50 to 100 atoms): 154 to 475 s each on 16 vCPUs (AMD EPYC, Intel Xeon).", "RPBE relaxation of a bulk crystal, in our DFT code (6 atoms): 37 s on 16 vCPUs (AMD EPYC).", "RPBE single point, in our DFT code, 3 runs (50 to 100 atoms): 184 to 889 s each on 16 vCPUs (Intel Xeon).", "r²SCAN transmission in our DFT code, 5 runs (199 atoms): 59 to 280 s each on one H100.", "PBEsol transmission in our DFT code (199 atoms): 70 s on one H100.", "LAK transmission in our DFT code, 2 runs (199 atoms): 96 to 372 s each on one H100."]}